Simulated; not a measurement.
{"step": "CHC(CH)NCH* → CHCCH* + HCN*", "face": "CoSi₂(111)", "about": "Part of a network of reactions for the thermal atomic layer deposition of CoSi2 on itself. The slab was cut from the crystal at rev-vdW-DF2's lattice (a = 5.349 Å), and is 10.7 Å thick, with its lowest 50% of atoms held and Si outermost. In rev-vdW-DF2 it had the lowest surface energy of 18 endings of 9 low-index faces that aren't polar, each in its smallest cell, at chemical potentials midway between those of the film's equilibria with its two neighbouring solids. In rev-vdW-DF2's tests of this slab with Cl, CO and an adatom, a finer k-mesh than the energies' moved an energy of adsorption by up to 0.02 eV (1.6%), a wider cell (where the site was the same) by 0.01 eV (1.2%), and more held layers by 0.09 eV (7.5%), where the percentages are of those energies' mean size.", "method": "Plane-wave PAW DFT in our DFT code. rev-vdW-DF2 made the structures and vibrations, from starts that learned potentials proposed, and r²SCAN+rVV10, optB88-vdW and RPBE are single points on those structures. optB88-vdW is close kin to rev-vdW-DF2, so their agreement shows little, and RPBE has no dispersion, so it binds large fragments too weakly. A star marks what is adsorbed. Each fragment is alone in its cell on a clean face, where a film that grows is crowded and rough. Energies are electronic, with no zero-point energy unless they say so. The slab is Co36Si72, with its lowest 54 atoms held, in a cell of 1.12 nm² by 27.5 Å, with a dipole correction. Its k-mesh is 2×2 shifted for structures and 3×3 shifted for energies, which are extrapolated from a Gaussian smearing of 0.2 eV. Each energy had a search for lower electronic states. rev-vdW-DF2's also tested for a magnet, and the other methods have spin only where it found one. Wavenumbers are with the slab held still, so by the reduced mass the stretch of a bond to one of its atoms is too low, by up to about half where that atom is much the lighter. Reactants and products are each at their lowest found, and apart, from runs that aren't among those timed here. Atoms count as bonded within 1.22 times the sum of their covalent radii plus 0.1 Å, and hollows of different stacking aren't told apart.", "search": "The learned potential PET-MAD began 18 scans and 40 guesses with the bonds half made, and refined the lowest, which it also tried at 24 other places. Another learned potential climbed from 32 copies of the lowest tops. DFT tried 1 of the lowest paths, and a lower one may exist. Moves between sites and conformers are taken to be faster than the step. One calculator jumped between all these structures, which is the likely cause of any warning on its trajectory's energy.", "known_errors": ["Against 15 barriers of small molecules on Ru, Rh, Ir and NiAl, derived from measurements (three are those of functionals that match molecular beams, one of them RPBE), the mean absolute error was 0.41 eV (46% of the mean size) in rev-vdW-DF2, 0.50 (55%) in r²SCAN+rVV10, 0.35 (39%) in optB88-vdW and 0.16 (18%) in RPBE. On average rev-vdW-DF2 put the 7 from the gas 0.56 eV (77%) too low, the 5 splittings on the surface 0.29 eV (31%) too low and the 3 recombinations 0.28 eV (22%) too high. In rev-vdW-DF2, 29 differences between them of over 0.2 eV (0.87 on average) were 58% off, and 86% had the right sign. So rev-vdW-DF2 missed our pass mark (0.2 eV and 25%, with differences under 50% off and 85% right in sign). RPBE met it. Trends between faces are barely tested. No measured case had a halogen, a precursor or a large ligand, or was on Mo or a silicide.", "A random 162 steps were searched again on PET-MAD alone, about three times as hard and from another seed. In rev-vdW-DF2 its top was over 0.1 eV lower (about 14% of a typical barrier) in 24, and that much higher in 11. Only 10 of the lower ones were converged saddles that lead to the products, and those were at most 0.5 eV lower.", "As a test of the program alone, VASP made r²SCAN+rVV10 single points on the same structures for 1099 steps of smaller fragments without spin. Its barriers differed from our DFT code's by a mean 0.004 eV (0.6% of their mean size), and by at most 0.03."], "outcome": "The top is a saddle that was converged on DFT's forces, with a negative curvature along its mode. DFT relaxations from its two sides gave the structures before and after it. Those could stop at 0.05 eV/Å, so either may be a shelf and no true minimum.", "top_above_the_reactants_eV": {"rev-vdW-DF2": 0.91, "r²SCAN+rVV10": 0.84, "optB88-vdW": 0.95, "RPBE": 1.08, "range": "0.24 eV, 25% of their mean size (0.11 eV without RPBE)"}, "reaction_energy_eV": {"rev-vdW-DF2": 0.17, "r²SCAN+rVV10": -0.02, "optB88-vdW": 0.18, "RPBE": 0.16, "range": "0.20 eV, 151% of their mean size (0.20 eV without RPBE)", "signs": "too near zero to tell"}, "rates": {"about": "By transition-state theory, at kT/h over the highest in free energy of the top and the two sides, with no tunnelling, diffusion or count of equivalent paths. Where two fragments meet, a constant is per site, and is to be multiplied by both coverages. The adsorbate's atoms vibrate harmonically on a rigid slab, with imaginary modes and those under 50 cm⁻¹ raised to that, which understates the entropy of what is loosely bound.", "°C": [200, 300, 400], "forward": {"rev-vdW-DF2_zero_point_change_to_the_top_eV": -0.1, "rev-vdW-DF2_prefactor_over_the_top_at_300_°C_per_s": "7.6e+12", "log10_rate_constant_per_s": {"rev-vdW-DF2": [4.2, 5.8, 6.9], "r²SCAN+rVV10": [5.0, 6.4, 7.4], "optB88-vdW": [3.8, 5.4, 6.6], "RPBE": [2.3, 4.2, 5.6], "range": [2.7, 2.2, 1.8], "range_without_RPBE": [1.2, 1.0, 0.8]}}, "backward": {"rev-vdW-DF2_zero_point_change_to_the_top_eV": -0.03, "rev-vdW-DF2_prefactor_over_the_top_at_300_°C_per_s": "3.0e+12", "log10_rate_constant_per_s": {"rev-vdW-DF2": [4.9, 6.3, 7.2], "r²SCAN+rVV10": [3.7, 5.2, 6.3], "optB88-vdW": [4.6, 6.0, 7.0], "RPBE": [2.9, 4.6, 5.8], "range": [2.0, 1.7, 1.4], "range_without_RPBE": [1.2, 1.1, 0.9]}}}, "in_rev-vdW-DF2": {"apart": {"CHC(CH)NCH*": "C to 1 Si; C to 1 Co and 1 Si (×2)", "CHCCH*": "C to 1 Co and 1 Si (×2); C to 1 Si", "HCN*": "C to 1 Co and 1 Si; N to 1 Co and 1 Si"}, "along_the_path": {"before": {"eV_against_the_top_on_the_structures_mesh": -0.79, "parting_N3–C4_Å": 1.42, "bonded": "C to 1 Co and 1 Si (×3); N to 1 Co and 1 Si"}, "top": {"eV_against_the_top_on_the_structures_mesh": 0.0, "parting_N3–C4_Å": 2.15, "bonded": "C to 1 Co and 1 Si (×3); N to 1 Co and 1 Si"}, "after": {"eV_against_the_top_on_the_structures_mesh": -0.59, "parting_N3–C4_Å": 3.1, "bonded": "C to 1 Co and 1 Si (×4); N to 1 Co and 1 Si"}}, "at_the_top": {"bonds_to_the_slab_Å": {"C1–Si(s)": [1.93], "C1–Co(s)": [2.04], "N3–Si(s)": [1.79], "N3–Co(s)": [2.05], "C5–Si(s)": [1.86], "C5–Co(s)": [2.25], "C7–Si(s)": [1.91], "C7–Co(s)": [2.27]}, "own_bonds_Å": {"C1–H2": 1.11, "C1–N3": 1.35, "C4–C5": 1.37, "C5–H6": 1.1, "C4–C7": 1.37, "C7–H8": 1.09}, "bader_charge_e": -2.84, "bader_charges_e": {"C1": -0.22, "H2": 0.06, "N3": -1.35, "C4": -0.1, "C5": -0.72, "H6": 0.09, "C7": -0.68, "H8": 0.08}, "work_function_eV": {"clean": 5.15, "with_it": 4.62}, "d_band_centre_of_the_bonded_atoms_when_clean_eV": -1.26, "largest_move_of_a_slab_atom_Å": 0.16, "wavenumbers_cm-1": "263i 220 252 266 336 368 403 416 490 542 557 600 609 716 802 979 1035 1097 1180 1220 1508 2906 3024 3069", "structure_Å": "C1 0.00 0.00 1.25; H2 -0.38 0.77 1.94; N3 1.35 -0.09 1.17; C4 2.54 1.66 1.59; C5 1.71 2.71 1.33; H6 1.74 3.57 2.00; C7 3.85 1.28 1.42; H8 4.36 0.58 2.09; Co(s) 0.57 0.38 -0.67; Si(s) -1.32 -0.86 0.12; Si(s) 2.41 -0.93 0.00; Co(s) 2.51 3.53 -0.61; Si(s) 0.46 2.55 -0.05; Co(s) 4.27 0.24 -0.56; Si(s) 4.46 2.50 0.09"}}, "run_times": ["a search for a fragment's poses with the learned potential PET-MAD (116 atoms): 1,313 s on 16 vCPUs (AMD EPYC).", "a search for a step's saddles with the learned potential PET-MAD (116 atoms): 1,208 s on 16 vCPUs (AMD EPYC).", "rev-vdW-DF2 search for a saddle and its ends in our DFT code, with the learned potential PET-MAD choosing the steps (116 atoms): 551 s on 16 vCPUs (AMD EPYC).", "rev-vdW-DF2 relaxation of a slab in our DFT code (108 atoms): 32 s on 16 vCPUs (AMD EPYC).", "rev-vdW-DF2 single point on a slab in our DFT code, with a search for lower electronic states, 3 runs (108 to 116 atoms): 19 to 342 s each on 16 vCPUs (AMD EPYC).", "r²SCAN+rVV10 single point on a slab in our DFT code, with a search for lower electronic states, 2 runs (108 to 116 atoms): 115 to 177 s each on 16 vCPUs (AMD EPYC).", "optB88-vdW single point on a slab in our DFT code, with a search for lower electronic states, 2 runs (108 to 116 atoms): 45 to 61 s each on 16 vCPUs (AMD EPYC).", "RPBE single point on a slab in our DFT code, with a search for lower electronic states, 2 runs (108 to 116 atoms): 34 to 66 s each on 16 vCPUs (AMD EPYC).", "searches for saddles and their ends with a learned potential, and not DFT (116 atoms): 19 s on one shared H100.", "rev-vdW-DF2 force constants of an adsorbate by finite differences in our DFT code, 2 runs (116 atoms): 403 to 411 s each on 16 vCPUs (AMD EPYC)."]}